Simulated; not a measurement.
{"formula": "Na3La2PrTe6", "space_group": "C2/m", "property": "refractive index and optical absorption", "method": {"name": "r²SCAN+rVV10 by independent particles, moved to HSE06's gap, without excitons, local fields, phonons or spin–orbit coupling", "program": "our DFT code", "known_error": "We have no test with 4f electrons held in the core, and in our tests on 54 other crystals with direct gaps over 1.2 eV, it missed the refractive index measured below the gap by 3% on average."}, "notes": ["The onsets share the error of HSE06's gap. In our tests on six semiconductors with 4f electrons in the core, HSE06's gap was narrower than the measured one, mostly an edge of absorption, by 0.35 eV on average and by up to 0.6.", "Coordinates of k are in the reciprocal axes of the conventional cell.", "The remaining notes are on the crystal's structure and ground state.", "Pr is calculated as trivalent, with its 4f electrons held in the core, so their moment and levels are left out. Its PAW file is pslibrary's, regenerated with an added f projector that was set by agreement with VASP.", "The gap in r²SCAN+rVV10 is typically 20 to 30% too narrow, by our tests.", "With spin–orbit coupling a gap in r²SCAN+rVV10 is usually too narrow, so it needn't be nearer the real one than the gap without.", "The ground state's values with spin–orbit coupling are our DFT code's without it, plus the changes that VASP finds in r²SCAN, since our DFT code can't add it with our PAW files that hold 4f electrons in the core."], "caution": "Some of these results are doubtful; see the notes after them.", "structure": {"cell": {"a": 7.958, "b": 13.78, "c": 7.871, "beta": 109.68}, "sites": [["Na", "2a", 0, 0, 0], ["Na", "4g", 0, 0.3331, 0], ["La", "4h", 0, 0.1667, 0.5], ["Pr", "2d", 0, 0.5, 0.5], ["Te", "4i", 0.2508, 0, 0.7453], ["Te", "8j", 0.2474, 0.3345, 0.7456]], "relaxed_in": "r²SCAN+rVV10", "starting_structure": "a calculated one from the Alexandria database"}, "values": {"refractive_index_at_long_wavelengths": 2.6, "electronic_permittivity": 6.76, "refractive_index_at_589_nm": 2.96, "refractive_index_at_589_nm_by_polarisation": {"perpendicular to the ab plane": 2.8, "along b": 3.03, "along a": 3.03}, "birefringence_at_long_wavelengths": 0.145, "birefringence_at_589_nm": 0.235, "abbe_number": null, "onset_of_direct_absorption_at_1_per_μm_eV": 2.71, "onset_above_band_gap_eV": 0.78, "onset_of_direct_absorption_at_10_per_μm_eV": 2.76, "direct_absorption_at_589_nm_per_μm": 0, "efficiency_of_an_ideal_solar_cell_0.5_μm_thick_by_direct_absorption_percent": 6.0}, "ground_state": {"method": "r²SCAN+rVV10", "program": "our DFT code", "energy_above_hull_meV_per_atom": 0, "magnetic_order_without_4f_moments": "none"}, "notes_on_the_results": {"notes": ["Every transition is moved up by 0.33 eV, which makes the least direct gap 2.34 eV, as in HSE06. The band gap in HSE06 is 1.93 eV, and without phonons nothing is absorbed between the two.", "The transition across r²SCAN+rVV10's least direct gap, at a point near k = (0, 0.77, 0), is forbidden or nearly so: its Kane energy 2|p|²/m is under 0.01 eV. The first transition at that point whose mean Kane energy is 1 eV or more lies 0.45 eV higher.", "Direct absorption that is under 1 per μm, but can still matter in a thick piece, begins at the least direct gap of 2.34 eV.", "The polarisations' onsets lie close together: their spread, from where one reaches 1 per μm to where all do, is 0.02 eV.", "Up to 9 eV, the mean ε₂, smoothed by 0.1 eV, has peaks of 12 at 3.1 eV and 11 at 5.4 eV.", "The mean index rises by 0.4950 from 656 to 486 nm, for an Abbe number of 4.0, which doesn't count, since the crystal absorbs at or near those wavelengths.", "Sunlight (AM1.5G) offers 16.3 mA/cm² above the band gap of 1.93 eV, of which a film 500 nm thick on a mirror, with no reflection at its front, absorbs 4.1 by direct transitions. With only the radiative loss of a perfect absorber with that gap, a film's efficiency would be 6.0%. With so indirect a gap a real film also absorbs with a phonon's help, as silicon does, and could be far more efficient.", "If p, d or f levels of Te form a band edge, spin–orbit coupling mixes them, which can brighten a weak or forbidden transition, though not one that parity forbids. The 4f electrons of Pr are held in the core, so every transition from or to them is missing, and the real crystal can absorb light below these onsets. r²SCAN+rVV10 misplaces the f levels of La, so the transitions from or to them are unreliable.", "Spin–orbit coupling, which is left out, narrows the least direct gap by an estimated 0.12 eV, and may move the onsets by as much.", "The remaining notes are on the crystal's structure and ground state.", "The ground state's band edges weren't searched for again with spin–orbit coupling, so its gap with that may be too wide."]}, "run_times": {"this_property": ["Our DFT code, HSE06 single point with band energies (12 atoms, 3×3×3 k-mesh, bands at 8 k-points): 5.3 min on 16 vCPUs (Intel Xeon).", "Our DFT code, r²SCAN+rVV10 single point with independent-particle optics (12 atoms, 36 k-points, 177 bands, k·p interpolation between the k-points): 5.0 min on 4 vCPUs (Intel Xeon).", "Our DFT code, r²SCAN+rVV10 single point with independent-particle optics (12 atoms, 36 k-points, 1 k-point for the optics, 54 empty bands): 1.9 min on 4 vCPUs (Intel Xeon).", "Together these used 1.9 vCPU-hours."]}}